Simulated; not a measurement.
{"formula": "Pb3TiO6", "space_group": "Cmc2_1", "property": "infrared spectrum", "method": {"name": "r²SCAN, from the harmonic vibrations at Γ and the Born charges", "program": "dft", "known_error": "In our tests of r²SCAN on 200 measured infrared and Raman lines of 41 crystals, half of the frequencies were within 1.6% and nine in ten within 7%, soft ones worst, but no intensity was compared with a measurement."}, "notes": ["By symmetry, the optical modes are 13A2, seen in Raman spectra alone; and 16A1 + 12B1 + 16B2, seen in both Raman and infrared spectra.", "Only a few kinds of bond are examined in naming a mode's motion, so it may also stretch others.", "The lines are at their harmonic, transverse frequencies, and a negative one is imaginary. Stability away from Γ wasn't calculated. Intensities are areas, averaged over directions and for a mole of the formula as it's written. A relative one has the largest as 100, and is null where symmetry forbids the line. Brackets give the direction of the field that is absorbed. Only the main shares of the kinetic energy are given.", "r²SCAN can greatly overstate the polar distortion of a salt of Pb or Bi, and the frequencies and the static permittivity may then be well off.", "The values leave out spin–orbit coupling.", "The remaining notes are on the crystal's structure and ground state.", "The gap in r²SCAN is typically 20 to 30% too narrow, by our tests."], "caution": "Some of these results are doubtful; see the notes after them.", "structure": {"cell": {"a": 9.422, "b": 12.106, "c": 5.428}, "sites": [["Pb", "4a", 0, 0.092, 0], ["Pb", "8b", 0.1904, 0.3976, 0.0466], ["Ti", "4a", 0, 0.2729, 0.5668], ["O", "4a", 0, 0.234, 0.2396], ["O", "4a", 0, 0.4166, 0.5878], ["O", "8b", 0.1464, 0.0172, 0.2752], ["O", "8b", 0.1466, 0.2148, 0.7567]], "relaxed_in": "r²SCAN", "starting_structure": "a calculated one from the Alexandria database"}, "values": {"infrared_active_lines": 44, "strongest_line_cm-1": null, "as_calculated_for_the_unstable_structure": {"strongest_line_cm-1": 697, "its_intensity_km_per_mol": 1130, "total_intensity_km_per_mol": 9022, "highest_polar_longitudinal_frequency_cm-1": 827, "lines": [{"frequency_cm-1": -76, "symmetry": "B1 (∥ a)", "relative_intensity": 0, "raman_active": true, "kinetic_energy": "O 92%", "motion": "turns TiO₄ groups"}, {"frequency_cm-1": -36, "symmetry": "A2", "relative_intensity": null, "raman_active": true, "kinetic_energy": "Pb 71%, O 29%"}, {"frequency_cm-1": 43, "symmetry": "A2", "relative_intensity": null, "raman_active": true, "kinetic_energy": "Pb 71%, O 15%"}, {"frequency_cm-1": 50, "symmetry": "B1 (∥ a)", "relative_intensity": 1, "raman_active": true, "kinetic_energy": "Pb 91%"}, {"frequency_cm-1": 67, "symmetry": "B1 (∥ a)", "relative_intensity": 10, "raman_active": true, "kinetic_energy": "Pb 73%, O 18%"}, {"frequency_cm-1": 68, "symmetry": "A1 (∥ c)", "relative_intensity": 1, "raman_active": true, "kinetic_energy": "Pb 95%"}, {"frequency_cm-1": 72, "symmetry": "B2 (∥ b)", "relative_intensity": 4, "raman_active": true, "kinetic_energy": "Pb 93%"}, {"frequency_cm-1": 75, "symmetry": "A1 (∥ c)", "relative_intensity": 7, "raman_active": true, "kinetic_energy": "Pb 72%, O 21%"}, {"frequency_cm-1": 81, "symmetry": "B1 (∥ a)", "relative_intensity": 19, "raman_active": true, "kinetic_energy": "Pb 45%, O 40%"}, {"frequency_cm-1": 81, "symmetry": "B2 (∥ b)", "relative_intensity": 0, "raman_active": true, "kinetic_energy": "Pb 96%"}, {"frequency_cm-1": 82, "symmetry": "A2", "relative_intensity": null, "raman_active": true, "kinetic_energy": "Pb 86%"}, {"frequency_cm-1": 86, "symmetry": "A2", "relative_intensity": null, "raman_active": true, "kinetic_energy": "Pb 67%, O 33%"}, {"frequency_cm-1": 92, "symmetry": "A1 (∥ c)", "relative_intensity": 0, "raman_active": true, "kinetic_energy": "Pb 90%"}, {"frequency_cm-1": 100, "symmetry": "B2 (∥ b)", "relative_intensity": 16, "raman_active": true, "kinetic_energy": "Pb 85%"}, {"frequency_cm-1": 100, "symmetry": "A2", "relative_intensity": null, "raman_active": true, "kinetic_energy": "Pb 63%, O 31%"}, {"frequency_cm-1": 115, "symmetry": "B1 (∥ a)", "relative_intensity": 26, "raman_active": true, "kinetic_energy": "Pb 73%, O 26%"}, {"frequency_cm-1": 118, "symmetry": "A2", "relative_intensity": null, "raman_active": true, "kinetic_energy": "O 37%, Pb 34%, Ti 28%"}, {"frequency_cm-1": 120, "symmetry": "B2 (∥ b)", "relative_intensity": 0, "raman_active": true, "kinetic_energy": "Pb 38%, O 35%, Ti 27%", "motion": "shifts TiO₄ groups"}, {"frequency_cm-1": 122, "symmetry": "A1 (∥ c)", "relative_intensity": 16, "raman_active": true, "kinetic_energy": "O 49%, Pb 43%"}, {"frequency_cm-1": 144, "symmetry": "A1 (∥ c)", "relative_intensity": 2, "raman_active": true, "kinetic_energy": "Pb 69%, O 20%"}, {"frequency_cm-1": 160, "symmetry": "B2 (∥ b)", "relative_intensity": 24, "raman_active": true, "kinetic_energy": "O 55%, Pb 31%"}, {"frequency_cm-1": 177, "symmetry": "A1 (∥ c)", "relative_intensity": 3, "raman_active": true, "kinetic_energy": "O 76%, Ti 17%"}, {"frequency_cm-1": 183, "symmetry": "B2 (∥ b)", "relative_intensity": 0, "raman_active": true, "kinetic_energy": "O 45%, Pb 42%"}, {"frequency_cm-1": 190, "symmetry": "A2", "relative_intensity": null, "raman_active": true, "kinetic_energy": "O 95%", "motion": "turns TiO₄ groups"}, {"frequency_cm-1": 194, "symmetry": "A1 (∥ c)", "relative_intensity": 0, "raman_active": true, "kinetic_energy": "O 45%, Ti 32%, Pb 23%"}, {"frequency_cm-1": 197, "symmetry": "B2 (∥ b)", "relative_intensity": 24, "raman_active": true, "kinetic_energy": "O 60%, Pb 20%, Ti 20%"}, {"frequency_cm-1": 203, "symmetry": "B1 (∥ a)", "relative_intensity": 1, "raman_active": true, "kinetic_energy": "O 97%", "motion": "stretches Pb–O"}, {"frequency_cm-1": 233, "symmetry": "A2", "relative_intensity": null, "raman_active": true, "kinetic_energy": "O 97%", "motion": "stretches Pb–O"}, {"frequency_cm-1": 234, "symmetry": "B1 (∥ a)", "relative_intensity": 8, "raman_active": true, "kinetic_energy": "O 76%, Pb 19%"}, {"frequency_cm-1": 244, "symmetry": "A2", "relative_intensity": null, "raman_active": true, "kinetic_energy": "O 93%", "motion": "stretches Pb–O"}, {"frequency_cm-1": 247, "symmetry": "A1 (∥ c)", "relative_intensity": 17, "raman_active": true, "kinetic_energy": "O 85%", "motion": "stretches Pb–O"}, {"frequency_cm-1": 254, "symmetry": "B1 (∥ a)", "relative_intensity": 13, "raman_active": true, "kinetic_energy": "O 78%, Ti 21%"}, {"frequency_cm-1": 270, "symmetry": "B2 (∥ b)", "relative_intensity": 49, "raman_active": true, "kinetic_energy": "O 78%, Ti 16%", "motion": "bends TiO₄ groups"}, {"frequency_cm-1": 282, "symmetry": "A1 (∥ c)", "relative_intensity": 85, "raman_active": true, "kinetic_energy": "O 93%", "motion": "stretches Pb–O"}, {"frequency_cm-1": 287, "symmetry": "B1 (∥ a)", "relative_intensity": 2, "raman_active": true, "kinetic_energy": "O 100%", "motion": "stretches Pb–O"}, {"frequency_cm-1": 316, "symmetry": "A2", "relative_intensity": null, "raman_active": true, "kinetic_energy": "O 94%", "motion": "stretches Pb–O"}, {"frequency_cm-1": 323, "symmetry": "A1 (∥ c)", "relative_intensity": 0, "raman_active": true, "kinetic_energy": "O 92%", "motion": "bends TiO₄ groups"}, {"frequency_cm-1": 324, "symmetry": "B1 (∥ a)", "relative_intensity": 36, "raman_active": true, "kinetic_energy": "O 94%", "motion": "stretches Pb–O"}, {"frequency_cm-1": 331, "symmetry": "B2 (∥ b)", "relative_intensity": 7, "raman_active": true, "kinetic_energy": "O 96%", "motion": "bends TiO₄ groups"}, {"frequency_cm-1": 353, "symmetry": "A2", "relative_intensity": null, "raman_active": true, "kinetic_energy": "O 96%", "motion": "stretches Pb–O"}, {"frequency_cm-1": 372, "symmetry": "A1 (∥ c)", "relative_intensity": 1, "raman_active": true, "kinetic_energy": "O 97%", "motion": "stretches Pb–O"}, {"frequency_cm-1": 383, "symmetry": "A1 (∥ c)", "relative_intensity": 23, "raman_active": true, "kinetic_energy": "O 72%, Ti 27%", "motion": "bends TiO₄ groups"}, {"frequency_cm-1": 391, "symmetry": "B2 (∥ b)", "relative_intensity": 1, "raman_active": true, "kinetic_energy": "O 74%, Ti 25%", "motion": "bends TiO₄ groups"}, {"frequency_cm-1": 403, "symmetry": "B1 (∥ a)", "relative_intensity": 17, "raman_active": true, "kinetic_energy": "O 89%", "motion": "stretches Pb–O"}, {"frequency_cm-1": 407, "symmetry": "B2 (∥ b)", "relative_intensity": 11, "raman_active": true, "kinetic_energy": "O 99%", "motion": "stretches Pb–O"}, {"frequency_cm-1": 419, "symmetry": "B2 (∥ b)", "relative_intensity": 0, "raman_active": true, "kinetic_energy": "O 99%", "motion": "stretches Pb–O"}, {"frequency_cm-1": 476, "symmetry": "A2", "relative_intensity": null, "raman_active": true, "kinetic_energy": "O 99%", "motion": "stretches Pb–O"}, {"frequency_cm-1": 487, "symmetry": "A1 (∥ c)", "relative_intensity": 0, "raman_active": true, "kinetic_energy": "O 97%", "motion": "stretches Pb–O"}, {"frequency_cm-1": 514, "symmetry": "B2 (∥ b)", "relative_intensity": 6, "raman_active": true, "kinetic_energy": "O 97%", "motion": "stretches Pb–O"}, {"frequency_cm-1": 590, "symmetry": "B1 (∥ a)", "relative_intensity": 83, "raman_active": true, "kinetic_energy": "O 71%, Ti 29%", "motion": "stretches Ti–O antisymmetrically"}, {"frequency_cm-1": 614, "symmetry": "A1 (∥ c)", "relative_intensity": 92, "raman_active": true, "kinetic_energy": "O 67%, Ti 33%", "motion": "stretches Ti–O antisymmetrically"}, {"frequency_cm-1": 614, "symmetry": "A2", "relative_intensity": null, "raman_active": true, "kinetic_energy": "O 68%, Ti 32%", "motion": "stretches Ti–O antisymmetrically"}, {"frequency_cm-1": 629, "symmetry": "B2 (∥ b)", "relative_intensity": 17, "raman_active": true, "kinetic_energy": "O 66%, Ti 34%", "motion": "stretches Ti–O antisymmetrically"}, {"frequency_cm-1": 697, "symmetry": "B2 (∥ b)", "relative_intensity": 100, "raman_active": true, "kinetic_energy": "O 80%, Ti 20%", "motion": "stretches Ti–O"}, {"frequency_cm-1": 698, "symmetry": "A1 (∥ c)", "relative_intensity": 25, "raman_active": true, "kinetic_energy": "O 83%, Ti 17%", "motion": "stretches Ti–O"}, {"frequency_cm-1": 789, "symmetry": "B2 (∥ b)", "relative_intensity": 48, "raman_active": true, "kinetic_energy": "O 84%, Ti 16%", "motion": "stretches Ti–O"}, {"frequency_cm-1": 798, "symmetry": "A1 (∥ c)", "relative_intensity": 0, "raman_active": true, "kinetic_energy": "O 81%, Ti 19%", "motion": "stretches Ti–O"}]}}, "ground_state": {"method": "r²SCAN", "program": "dft", "energy_above_hull_meV_per_atom": 105, "magnetic_order": "none"}, "notes_on_the_results": {"notes": ["The second strongest line, at 614 cm⁻¹, is 92% as strong as the strongest, so a small error could make them change places. No line or strength counts as a value, since the structure is unstable.", "The Born charges, as means over directions and each element's atoms, are 3.75 for Pb, 3.77 for Ti and −2.51 for O. A line's dipole needn't follow from the mean Born charges, since their principal values run from 2.62 to 5.21 for Pb, from 2.84 to 4.70 for Ti and from −4.24 to −1.63 for O.", "An imaginary frequency means that in r²SCAN the crystal would distort along that vibration. Moving the atoms along the vibration at 76i cm⁻¹ would lower the space group to Cc."]}, "run_times": {"this_property": ["r²SCAN DFPT Γ-point phonons, permittivity and Born charges with their ground state (20 atoms, 54 k-points, further k-points of its own for the field's response): 2.1 min on 16 vCPUs (AMD EPYC)."]}}